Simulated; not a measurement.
{"formula": "TiW", "space_group": "Pmmn", "property": "optical response and colour of a metal", "method": {"name": "r²SCAN", "program": "dft", "known_error": "In our tests on 21 metals, its reflectance near 633 nm missed the measured one by 4 percentage points in the median, but by 19 to 28 in copper, TiN and AuAl₂, and in an earlier test by 38 in VN."}, "notes": ["The spectrum is that of independent particles, without local fields or spin–orbit coupling. The free electrons' damping isn't calculated, but taken as 0.1 eV. The transitions between bands are smeared by 0.1 eV, and their lifetimes, which would smooth peaks and dips, are left out.", "A reflectance is a flat surface's at normal incidence, and the colour is that of its mirror reflection in daylight. They and ε are means over polarisations. The film is free-standing and has that mean ε, and the sunlight is AM1.5G. The sphere is far smaller than the wavelength, and a value for a range is a mean over photon energy.", "The lowest plasmon is taken as the first energy at which ε₁ rises through zero with an ε₂ under 2, or under 5 if that zero is sharp. The strongest peak of energy loss can lie far higher. Over 8 eV ε₁ often grazes zero, so the plasmon can be many eV wide, and another zero could have counted. Its energy hasn't been tested against measurement."], "structure": {"origin_choice": 2, "cell": {"a": 4.503, "b": 6.365, "c": 9.03}, "sites": [["Ti", "2a", 0.25, 0.25, 0.1197], ["Ti", "2a", 0.25, 0.25, 0.6436], ["Ti", "4e", 0.25, 0.0017, 0.3816], ["W", "2b", 0.25, 0.75, 0.1205], ["W", "2b", 0.25, 0.75, 0.6386], ["W", "4e", 0.25, 0.5015, 0.8744]], "relaxed_in": "r²SCAN", "starting_structure": "a calculated one from the Open Quantum Materials Database"}, "values": {"unscreened_plasma_energy_of_free_electrons_eV": 4.04, "least_unscreened_plasma_energy_over_polarisations_eV": 3.08, "polarisation_of_plasmon_and_onset": "along b", "lowest_plasmon_eV": 10.26, "interband_onset_eV": null, "reflectance_percent": {"450 nm": 50, "550 nm": 52, "633 nm": 54, "650 nm": 55}, "permittivity_at_633_nm": {"ε1": -0.04, "ε2": 20}, "interband_ε2": {"0.5 eV": 116, "0.75 eV": 67, "1 eV": 48, "1.25 eV": 28, "1.5 eV": 21, "2 eV": 20, "3 eV": 18, "5 eV": 18}, "plasmonic_quality_−ε1/ε2_at_633_nm": 0.0, "colour_CIELAB": {"L*": 77, "a*": 1, "b*": 2, "C*": 2}, "sunlight_absorbed_by_an_opaque_piece_percent": 38, "daylight_through_a_10_nm_film_percent": 23, "width_of_hyperbolic_range_eV": 0.0, "absorption_of_a_small_sphere_in_water_um2_per_um3": {"400 to 700 nm": 13, "700 to 1350 nm": 5.0}, "mean_interband_ε2_from_800_to_2500_nm": 50}, "ground_state": {"method": "r²SCAN", "program": "dft", "energy_above_hull_meV_per_atom": 46, "magnetic_order": "none"}, "notes_on_the_results": {"notes": ["The free electrons' plasma energy is 4.04 eV (3.3 along a, 5.3 along b and 3.1 along c). The plasmon is given for light polarised along b, where the crystal conducts best. That polarisation's ε₁ first rises through zero at 1.61 eV, but with an ε₂ of 22 that is too damped to count as a plasmon. The lowest zero that is sharp, or has little loss, is the plasmon at 10.26 eV.", "Up to 8 eV, the mean ε₂ of the transitions between bands has a local peak of 21 at 4.4 eV. For light polarised along b, the ε₂ of the transitions between bands is already over 1 at 0.3 eV, the lowest energy that is looked at, so no onset is given. A clear window, in which it stays under 1 just above the plasmon, is looked for only where the plasmon lies under 5 eV.", "At 633 nm, by axis, ε is −0.05 + 19i along a, −0.83 + 22i along b and 0.77 + 20i along c. Depending on the polarisation, it reflects 53% along a, 56% along b and 53% along c, a contrast of 3 points.", "The absorption of a small sphere of it in water has no strong, clear peak between 0.5 and 5 eV, but rises to 28 μm² per μm³ by 5 eV. The sphere's plasmon needs ε₁ near −3.5 and a small ε₂.", "From 1.86 eV to 2.09 eV, ε₁ is negative for one polarisation and positive for another, and that is the widest of several such stretches. But to count as hyperbolic it has to be larger in size than ε₂ in both, and no such range is 0.05 eV wide. Within that stretch it comes nearest at 1.96 eV, where ε is −0.03 + 19i along a, −0.83 + 22i along b and 0.78 + 20i along c."]}, "run_times": {"this_property": ["r²SCAN single point with independent-particle optics (16 atoms, 240 k-points, 158 empty bands): 97 min on 4 vCPUs (AMD EPYC)."]}}